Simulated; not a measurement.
{"formula": "MgF2", "space_group": "P4_2/mnm", "property": "a dopant's or impurity's charge states, levels and formation energy", "of": {"defect": "Cr on Mg's site"}, "series": ["Guests on Mg's site in MgF2 (P4_2/mnm)", "Cr on Mg's site in different crystals"], "results": {"r²SCAN": {"method": {"name": "r²SCAN supercell at one k-point, searched from several starting structures in PBEsol, corrected for its size, and set against HSE06's band edges", "program": "VASP 6.6.1 for the supercells and the alignment of the band edges, and our DFT code for the host's permittivities, gap in HSE06 and competing phases, with our own scripts for the search, the relaxations and the size correction", "known_error": "As it's run here, against 45 measured levels of 3d metals on a site (19 in Si or Ge), this method was 0.21 eV off on average, or 17% of the gap (101% at worst), and mostly too high, where guessing mid-gap is 24% off. Any that it didn't find in the gap (8) count as at its edge. That missed our pass mark, since it often mistook the change from one guest to another. As it's run here, 30 levels of 3d metals were 0.19 eV from measured ones on average, or 22% of their mean depth, and mostly too high. Any that it didn't find in the gap (1) count as at its edge. The tests of the method as it's run here weren't blind: the calculation, and our rules for which values count, were refined after results on those cases had been seen, though nothing was fitted to them. With earlier builds and no larger supercell, a blind test passed our mark on 28 levels of Ti to Cu, nearly all in tetrahedral semiconductors, whose depths were 0.18 eV from measured ones on average (21% of the mean depth), though both in gaps of over 3.5 eV were 0.8 eV too high. Formation energies were checked only for 8 interstitial 3d metals in Si, and were 0.43 eV (16%) from measured ones on average, and mostly too low.", "formation_energies": "They are VASP's, and aren't shifted to our DFT code's, since no repeat in that code gave one. Only one of the host's elements is set by our DFT code's formation energy of the host. VASP's PAW files here are lighter, and on 247 binary compounds such files' formation energies differed from our DFT code's by 2% on average, but by up to 0.6 eV an ion in oxides."}, "values": {"stable_charges": null, "transition_levels": null, "formation_energy_with_fermi_level_at_valence_band_top_eV": null, "formation_energy_with_fermi_level_in_mid_gap_eV": null}}, "HSE06": {"method": {"name": "HSE06 supercell at one k-point, with the atoms relaxed from where r²SCAN left them after a search in PBEsol, and corrected for its size", "program": "Our DFT code, after the semilocal runs in VASP 6.6.1, with our own scripts for the search, the relaxations and the size correction", "known_error": "As it's run here, against 45 measured levels of 3d metals on a site (19 in Si or Ge), this method was 0.18 eV off on average, or 16% of the gap (101% at worst), where guessing mid-gap is 24% off. Any that it didn't find in the gap (7) count as at its edge. That missed our pass mark, since it often mistook the change from one guest to another. As it's run here, 30 levels of 3d metals were 0.18 eV from measured ones on average, or 21% of their mean depth. Any that it didn't find in the gap (5) count as at its edge. The tests of the method as it's run here weren't blind: the calculation, and our rules for which values count, were refined after results on those cases had been seen, though nothing was fitted to them."}, "values": {"stable_charges": null, "transition_levels": null}}, "DD-RSH-CAM": {"method": {"name": "DD-RSH-CAM supercell at one k-point, with the atoms relaxed from where r²SCAN left them after a search in PBEsol, and corrected for its size", "program": "Our DFT code, after the semilocal runs in VASP 6.6.1, with our own scripts for the search, the relaxations and the size correction", "known_error": "As it's run here, against 42 measured levels of 3d metals on a site (19 in Si or Ge), this method was 0.23 eV off on average, or 19% of the gap (89% at worst), where guessing mid-gap is 24% off. Any that it didn't find in the gap (7) count as at its edge. That missed our pass mark, since it often mistook the change from one guest to another. It gave no value for 3 more. As it's run here, 27 levels of 3d metals were 0.44 eV from measured ones on average, or 51% of their mean depth. We count that as a miss. Any that it didn't find in the gap (7) count as at its edge. It gave no value for 3 more, which may be the harder ones. The tests of the method as it's run here weren't blind: the calculation, and our rules for which values count, were refined after results on those cases had been seen, though nothing was fitted to them."}, "values": {"stable_charges": null, "transition_levels": null}}}, "agreement": "No functional gave this defect settled charges or levels, so there are none to compare.", "explaining_quantities": {"about": "These are for the first supercell, and the charges that came out stable, except those whose energy is only an estimate. Each functional relaxes from the last one's structure, and stops once it's predicted to gain under 8 meV more (16 in r²SCAN, after its first step), so distances may be a few hundredths of an Å off its own minimum, or still the last one's. One k-point can split bonds that should be equal, by as much as 6% for a soft centre in a narrow gap, and so a splitting of that size doesn't show a real distortion. A guest's move off its site may be false too. Orbitals are Kohn–Sham ones at the supercell's one k-point, which misses the band edges, and count from that functional's own valence-band top with no correction for the cell's charge, so they aren't transition levels. The nearest atoms needn't all be bonded.", "host_band_edges_on_r²SCAN's_structure_with_the_mean_potentials_aligned": {"r²SCAN": {"valence_band_top_eV": 0.0, "conduction_band_bottom_eV": 8.05}, "HSE06": {"valence_band_top_eV": -1.13, "conduction_band_bottom_eV": 8.34}}, "r²SCAN": {"moments_and_shares": "within VASP's atomic spheres", "nearest_atoms_of_the_replaced_atom_Å": {"F": [1.98, 1.98, 1.99, 1.99, 1.99, 1.99]}, "by_charge": {"+2": {"is_settled": false, "no_atom_moved_in_this_functional": true, "nearest_atoms_Å": {"F": [1.82, 1.83, 1.84, 1.85, 1.85, 1.85]}, "guest_off_its_site_Å": 0.01, "largest_move_of_a_host_atom_Å": 0.16, "the_cell's_moment_μB": 2, "moment_on_the_guest_μB": 1.86, "highest_filled_orbital": {"eV": -0.21, "percent_on_the_guest": 0}, "lowest_empty_orbital": {"eV": 0.48, "percent_on_the_guest": 77}}, "+1": {"is_settled": false, "no_atom_moved_in_this_functional": true, "nearest_atoms_Å": {"F": [1.91, 1.91, 1.92, 1.92, 1.92, 1.92]}, "guest_off_its_site_Å": 0.0, "largest_move_of_a_host_atom_Å": 0.08, "the_cell's_moment_μB": 3, "moment_on_the_guest_μB": 2.67, "highest_filled_orbital": {"eV": 1.39, "percent_on_the_guest": 82}, "lowest_empty_orbital": {"eV": 5.14, "percent_on_the_guest": 82}}, "0": {"is_settled": false, "no_atom_moved_in_this_functional": true, "nearest_atoms_Å": {"F": [1.97, 1.97, 2.12, 2.12, 2.13, 2.13]}, "guest_off_its_site_Å": 0.0, "largest_move_of_a_host_atom_Å": 0.15, "the_cell's_moment_μB": 4, "moment_on_the_guest_μB": 3.46, "highest_filled_orbital": {"eV": 5.66, "percent_on_the_guest": 88}, "lowest_empty_orbital": {"eV": 6.94, "percent_on_the_guest": 88}}, "-1": {"is_settled": false, "nearest_atoms_Å": {"F": [2.09, 2.09, 2.33, 2.33, 2.34, 2.34]}, "guest_off_its_site_Å": 0.0, "largest_move_of_a_host_atom_Å": 0.35, "the_cell's_moment_μB": 5, "moment_on_the_guest_μB": 3.97, "highest_filled_orbital": {"eV": 8.04, "percent_on_the_guest": 87}, "lowest_empty_orbital": {"eV": 8.75, "percent_on_the_guest": 28}}}}, "HSE06": {"moments_and_shares": "Hirshfeld's and Voronoi's, in our DFT code", "nearest_atoms_of_the_replaced_atom_Å": {"F": [1.98, 1.98, 1.99, 1.99, 1.99, 1.99]}, "by_charge": {"+2": {"is_settled": false, "nearest_atoms_Å": {"F": [1.8, 1.8, 1.83, 1.83, 1.83, 1.84]}, "guest_off_its_site_Å": 0.0, "largest_move_of_a_host_atom_Å": 0.18, "the_cell's_moment_μB": 2, "moment_on_the_guest_μB": 1.85, "highest_filled_orbital": {"eV": -0.21, "percent_on_the_guest": 0}, "lowest_empty_orbital": {"eV": 2.51, "percent_on_the_guest": 76}}, "+1": {"is_settled": false, "no_atom_moved_in_this_functional": true, "nearest_atoms_Å": {"F": [1.91, 1.91, 1.92, 1.92, 1.92, 1.92]}, "guest_off_its_site_Å": 0.0, "largest_move_of_a_host_atom_Å": 0.08, "the_cell's_moment_μB": 3, "moment_on_the_guest_μB": 2.77, "highest_filled_orbital": {"eV": 0.86, "percent_on_the_guest": 72}, "lowest_empty_orbital": {"eV": 7.04, "percent_on_the_guest": 76}}, "0": {"is_settled": false, "no_atom_moved_in_this_functional": true, "nearest_atoms_Å": {"F": [1.97, 1.97, 2.12, 2.12, 2.13, 2.13]}, "guest_off_its_site_Å": 0.0, "largest_move_of_a_host_atom_Å": 0.15, "the_cell's_moment_μB": 4, "moment_on_the_guest_μB": 3.67, "highest_filled_orbital": {"eV": 5.22, "percent_on_the_guest": 81}, "lowest_empty_orbital": {"eV": 9.28, "percent_on_the_guest": 79}}, "-1": {"is_settled": false, "nearest_atoms_Å": {"F": [2.11, 2.11, 2.34, 2.34, 2.34, 2.34]}, "guest_off_its_site_Å": 0.0, "largest_move_of_a_host_atom_Å": 0.35, "the_cell's_moment_μB": 5, "moment_on_the_guest_μB": 4.48, "highest_filled_orbital": {"eV": 8.44, "percent_on_the_guest": 80}, "lowest_empty_orbital": {"eV": 10.18, "percent_on_the_guest": 5}}}}, "DD-RSH-CAM": {"moments_and_shares": "Hirshfeld's and Voronoi's, in our DFT code", "nearest_atoms_of_the_replaced_atom_Å": {"F": [1.99, 1.99, 1.99, 1.99, 1.99, 1.99]}, "by_charge": {"+2": {"is_settled": false, "nearest_atoms_Å": {"F": [1.78, 1.79, 1.81, 1.81, 1.81, 1.81]}, "guest_off_its_site_Å": 0.0, "largest_move_of_a_host_atom_Å": 0.2, "the_cell's_moment_μB": 2, "moment_on_the_guest_μB": 1.88, "highest_filled_orbital": {"eV": -0.2, "percent_on_the_guest": 0}, "lowest_empty_orbital": {"eV": 8.06, "percent_on_the_guest": 81}}, "+1": {"is_settled": false, "nearest_atoms_Å": {"F": [1.9, 1.9, 1.9, 1.9, 1.9, 1.9]}, "guest_off_its_site_Å": 0.0, "largest_move_of_a_host_atom_Å": 0.09, "the_cell's_moment_μB": 3, "moment_on_the_guest_μB": 2.8, "highest_filled_orbital": {"eV": -0.15, "percent_on_the_guest": 29}, "lowest_empty_orbital": {"eV": 13.56, "percent_on_the_guest": 77}}, "0": {"is_settled": false, "nearest_atoms_Å": {"F": [2.0, 2.0, 2.13, 2.13, 2.14, 2.14]}, "guest_off_its_site_Å": 0.0, "largest_move_of_a_host_atom_Å": 0.17, "the_cell's_moment_μB": 4, "moment_on_the_guest_μB": 3.73, "highest_filled_orbital": {"eV": 4.64, "percent_on_the_guest": 78}, "lowest_empty_orbital": {"eV": 14.79, "percent_on_the_guest": 3}}, "-1": {"is_settled": false, "nearest_atoms_Å": {"F": [2.2, 2.2, 2.31, 2.31, 2.32, 2.32]}, "guest_off_its_site_Å": 0.0, "largest_move_of_a_host_atom_Å": 0.34, "the_cell's_moment_μB": 5, "moment_on_the_guest_μB": 4.6, "highest_filled_orbital": {"eV": 8.74, "percent_on_the_guest": 88}, "lowest_empty_orbital": {"eV": 14.92, "percent_on_the_guest": 3}}}}}, "structure": {"host": {"relaxed_in": "r²SCAN", "relaxed_by": "our DFT code", "cell": {"a": 4.619, "c": 3.045}, "sites": [["Mg", "2a", 0, 0, 0], ["F", "4f", 0.303, 0.303, 0]], "starting_structure": "a measured one from the Crystallography Open Database"}, "defect_in_r²SCAN": {"supercell_vectors_Å": [[9.239, 0.0, -3.045], [0.0, 4.619, -9.134], [4.619, 9.239, 0.0]], "the_16_nearest_atoms_from_the_guest_by_charge_Å": {"+2, not settled": [["F", -1.29, -1.29, 0.0], ["F", 1.27, 1.31, 0.0], ["F", 0.87, -0.86, -1.38], ["F", 0.88, -0.86, 1.38], ["F", -0.87, 0.86, 1.38], ["F", -0.88, 0.86, -1.38], ["Mg", -0.01, 0.01, -3.14], ["Mg", -0.01, 0.01, 3.14], ["F", 1.39, -3.19, -0.01], ["F", -1.39, 3.2, 0.01], ["F", 3.22, -1.4, -0.01], ["F", -3.22, 1.4, 0.01], ["F", -1.39, -1.38, -3.0], ["F", 1.38, 1.39, 3.0], ["F", -1.4, -1.37, 3.01], ["F", 1.39, 1.39, -3.01]], "+1, not settled": [["F", 1.35, 1.35, 0.0], ["F", -1.35, -1.35, 0.0], ["F", 0.89, -0.89, 1.45], ["F", -0.89, 0.88, -1.45], ["F", -0.88, 0.88, 1.45], ["F", 0.88, -0.88, -1.45], ["Mg", 0.0, 0.0, 3.09], ["Mg", 0.0, 0.0, -3.09], ["F", 1.39, -3.21, 0.0], ["F", -1.39, 3.21, 0.0], ["F", -3.21, 1.4, 0.0], ["F", 3.21, -1.4, 0.0], ["F", 1.39, 1.39, 3.02], ["F", -1.39, -1.39, -3.02], ["F", 1.4, 1.39, -3.03], ["F", -1.39, -1.39, 3.03]], "0, not settled": [["F", 1.39, 1.39, 0.0], ["F", -1.39, -1.39, 0.0], ["F", -0.94, 0.94, 1.66], ["F", 0.94, -0.94, -1.66], ["F", 0.94, -0.95, 1.66], ["F", -0.94, 0.94, -1.66], ["Mg", 0.0, 0.0, -3.09], ["Mg", 0.0, 0.0, 3.09], ["F", -1.39, 3.21, 0.0], ["F", -3.21, 1.39, 0.0], ["F", 1.39, -3.21, 0.0], ["F", 3.21, -1.39, 0.0], ["Mg", 2.31, 2.31, 1.54], ["Mg", -2.31, -2.31, -1.54], ["Mg", 2.32, 2.31, -1.54], ["Mg", -2.32, -2.31, 1.54]], "-1, not settled": [["F", 1.48, 1.47, 0.0], ["F", -1.48, -1.47, 0.0], ["F", -1.02, 1.01, 1.84], ["F", 1.02, -1.01, -1.84], ["F", 1.01, -1.01, 1.85], ["F", -1.01, 1.01, -1.85], ["Mg", 0.01, 0.0, -3.1], ["Mg", -0.01, 0.0, 3.1], ["F", -3.23, 1.41, 0.0], ["F", 3.23, -1.42, 0.0], ["F", -1.42, 3.23, 0.0], ["F", 1.42, -3.23, 0.0], ["Mg", 2.31, 2.31, 1.53], ["Mg", -2.31, -2.31, -1.53], ["Mg", 2.32, 2.31, -1.54], ["Mg", -2.32, -2.31, 1.54]]}}}, "notes": {"on all the methods": ["Charges from +4 to −2 were calculated, in a supercell of 78 atoms whose images lie 9.7 Å apart. There, at one mean-value k-point, away from Γ, VASP relaxed 45 defect structures with PBEsol, and then, with r²SCAN, the best at each charge that the defect held. A relaxation stops, often at its first step in the second functional, once it is predicted to gain under 4 meV more in the first or 8 meV in the second (16 after its first step), and that gain is counted. One that runs out of steps may have up to 50 meV left. The size correction (after Kumagai and Oba) uses a static permittivity of 4.6 to 5.4 by axis.", "Only the nearest neighbours are listed, so longer bonds may be left out.", "Every value leaves out spin–orbit coupling, which in r²SCAN hardly changes the host's gap.", "The host was relaxed with its symmetry kept. On a coarser k-mesh that both codes took, VASP's gap with the supercell's PAW files differs from our DFT code's in HSE06 by −0.035 eV (−0.4%), and in DD-RSH-CAM by −0.087 eV (−0.6%). The conduction-band bottom is set by our DFT code's gap, so depths below it from VASP's cells would change by as much against VASP's own.", "DD-RSH-CAM's share of exact exchange comes from the electronic permittivity in r²SCAN, and wasn't made self-consistent. Fitted to the screening in the random-phase approximation on r²SCAN's bands, its inverse range is 1.53 Å⁻¹.", "The search can miss a lower structure. In the quickest 59 settled defects of a random sample, twelve further random starting structures at each charge that they held lowered the least energy at some Fermi level by over 0.1 eV in 8, in r²SCAN's first supercell, and by up to 1.3 eV (26% of that gap). This record's search had no such random structures.", "To scale any error here, 0.1 eV is 1.1% of this crystal's gap in HSE06. The tests and other runs of ours that the methods' notes cite mostly used earlier builds of the programs."], "on r²SCAN": ["The band edges are HSE06's, by our DFT code, 9.5 eV apart, with the top placed by VASP. Aligned by the mean electrostatic potential, HSE06's valence-band top lies 1.13 eV below r²SCAN's, and its conduction-band bottom 0.29 eV above r²SCAN's, whose gap is 8.05 eV with the supercell's settings. Unless it is said below, a deep level stays put while those edges move, so its depth changes by that edge's shift.", "The defect's levels aren't settled, since at a charge of +4 and −2 a run didn't finish or didn't settle.", "The study goes on without counting those runs of the defect, so none of the numbers below is settled. That leaves no calculated state at a charge of +4 and −2, though one there may be stable. It may lie far lower, so any formation energy below may be far too high, and any charge beyond those that were calculated is a guess. As the Fermi level rises through the gap, the defect's charge goes from +2 to +1, then 0, then −1. (+2/+1) lies 0.95 eV above the valence-band top and 8.52 eV below the conduction-band bottom. (+1/0) lies 5.91 eV above the valence-band top and 3.56 eV below the conduction-band bottom. (0/−1) lies 9.01 eV above the valence-band top and 0.46 eV below the conduction-band bottom.", "At a charge of +2, with two unpaired electrons and 95% of the atoms' spin on one Cr, it has 6 F at 1.82 to 1.85 Å, where Mg had 6 F at 1.99 Å. At a charge of +1, with three unpaired electrons and 97% of the atoms' spin on one Cr, it has 6 F at 1.91 Å, where Mg had 6 F at 1.99 Å. At a charge of 0, with four unpaired electrons and 98% of the atoms' spin on one Cr, it has 6 F at 1.97 to 2.13 Å, where Mg had 6 F at 1.99 Å. At a charge of −1, with five unpaired electrons and 96% of the atoms' spin on one Cr, it has 6 F at 2.09 to 2.34 Å, where Mg had 6 F at 1.99 Å.", "Formation energy, not settled: −0.57 eV with the Fermi level in mid-gap (−6.25 eV at the valence-band top and 0.14 eV at the conduction-band bottom), under the conditions of growth that favour the defect most, with chemical potentials, counted from the elements at 0 K, of 0.00 eV for Cr and −3.19 eV for Mg, in equilibrium with elemental Cr and solid CrF₃ from the Materials Project. Where the energy is below zero, the defect would form until it had moved the Fermi level.", "At a charge of 0 the defect can capture a hole from the valence-band top, which frees 5.91 eV. Its luminescence isn't settled, since its levels aren't, so these numbers are only for information. The atoms then move, by 2.3 amu^½ Å in mass-weighted distance, and give 2.13 eV to phonons, so the emission peaks at 3.77 eV. Of that relaxation, 0.67 eV is the correction for the cell's size, mostly for the ions' polarisation beyond it. The motion and its forces are only those within the cell. By the forces that set off that motion, the phonons' mean energy is 55 meV, and so the Huang–Rhys factor is 39. That makes the band 0.81 eV wide at half its height in the cold, and 0.91 eV at 300 K. The two states' parabolas cross 1.7 eV up, which is the classical barrier to capture without light. Any error in HSE06's gap passes into these energies.", "At a charge of +4, +2 and 0 at least one starting structure didn't settle, or moved atoms too far out for this cell, and is left out. Where Cr has a partly filled d or f shell, its levels are less sure, since r²SCAN misplaces such a shell.", "The chemical potentials rest on energies at 0 K in r²SCAN, by our DFT code, of the elements, the host and any competing phases, each relaxed within its symmetry and searched for lower magnetic states in small cells. Those phases were picked from lists of known and predicted crystals by earlier calculations and learned potentials' estimates, so one may have been missed. Unmeasured cells that seem to be only the host with a little of the guest weren't counted."], "on HSE06": ["The defect's levels aren't settled, since at a charge of +4 and −2 a run didn't finish or didn't settle. The study goes on without counting those runs of the defect, so none of the numbers below is settled. That leaves no calculated state at a charge of +4 and −2, though one there may be stable. It may lie far lower, so any formation energy below may be far too high, and any charge beyond those that were calculated is a guess.", "Our DFT code then relaxed the perfect cell and four of the defect's structures in HSE06, on the same lattice. The perfect cell's atoms hardly moved. The valence-band top and the gap of 9.47 eV are HSE06's by our DFT code for the crystal's own cell, whose atoms were relaxed likewise, but on a k-mesh and with its symmetry kept. That hardly changed the gap.", "At each structure's end our DFT code searched for a lower electronic state, with the net spin free. The atoms were held in that search, so it can miss a state that is lower only once they have moved. For the states that count it found none more than 0.03 eV lower.", "As the Fermi level rises through the gap, the defect's charge goes from +2 to +1, then 0, then −1. (+2/+1) lies 0.63 eV above the valence-band top and 8.83 eV below the conduction-band bottom. (+1/0) lies 5.62 eV above the valence-band top and 3.85 eV below the conduction-band bottom. (0/−1) lies 9.17 eV above the valence-band top and 0.30 eV below the conduction-band bottom.", "Counting from the valence-band top, the study from r²SCAN's energies, in the same gap, has (+2/+1) at 0.95 eV; (+1/0) at 5.91 eV; (0/−1) at 9.01 eV.", "At a charge of +2, with two unpaired electrons and 93% of the atoms' spin on one Cr, it has 6 F at 1.80 to 1.84 Å, where Mg had 6 F at 1.99 Å. At a charge of +1, with three unpaired electrons and 92% of the atoms' spin on one Cr, it has 6 F at 1.91 Å, where Mg had 6 F at 1.99 Å. At a charge of 0, with four unpaired electrons and 92% of the atoms' spin on one Cr, it has 6 F at 1.97 to 2.13 Å, where Mg had 6 F at 1.99 Å. At a charge of −1, with five unpaired electrons and 90% of the atoms' spin on one Cr, it has 6 F at 2.11 to 2.34 Å, where Mg had 6 F at 1.99 Å.", "The defect's own relaxation in HSE06 gained 0.03 eV at +2, 0.00 eV at +1, 0.00 eV at 0 and 0.01 eV at −1.", "At a charge of 0 the defect can capture a hole from the valence-band top, which frees 5.62 eV. Its luminescence isn't settled, since its levels aren't, so these numbers are only for information. The atoms then move, by 2.3 amu^½ Å in mass-weighted distance, and give 2.29 eV to phonons, so the emission peaks at 3.33 eV. Of that relaxation, 0.68 eV is the correction for the cell's size, mostly for the ions' polarisation beyond it. The motion and its forces are only those within the cell. By the forces that set off that motion, the phonons' mean energy is 56 meV, and so the Huang–Rhys factor is 41. That makes the band 0.84 eV wide at half its height in the cold, and 0.95 eV at 300 K. The two states' parabolas cross 1.2 eV up, which is the classical barrier to capture without light. Any error in HSE06's gap passes into these energies.", "At a charge of +4, +2 and 0 at least one starting structure didn't settle, or moved atoms too far out for this cell, and is left out. Where Cr has a partly filled d or f shell, its levels are less sure, since its starting structures and spins come from semilocal functionals, and a hybrid too can misplace such a shell."], "on DD-RSH-CAM": ["The defect's levels aren't settled, since at a charge of +4 and −2 a run didn't finish or didn't settle. The study goes on without counting those runs of the defect, so none of the numbers below is settled. That leaves no calculated state at a charge of +4 and −2, though one there may be stable. It may lie far lower, so any formation energy below may be far too high, and any charge beyond those that were calculated is a guess.", "Our DFT code then relaxed the perfect cell and four of the defect's structures in DD-RSH-CAM, on the same lattice. The perfect cell's atoms moved by up to 0.01 Å, which gained 0.03 eV, and the defect's structures were given the same moves beforehand. The valence-band top and the gap of 14.21 eV are DD-RSH-CAM's by our DFT code for the crystal's own cell, whose atoms were relaxed likewise, but on a k-mesh and with its symmetry kept. That widened the gap by 0.01 eV. DD-RSH-CAM's share of exact exchange falls from 100% at short range to 51% at long range, which is the inverse of the crystal's electronic permittivity, and is half way between at 0.3 Å.", "At each structure's end our DFT code searched for a lower electronic state, with the net spin free. The atoms were held in that search, so it can miss a state that is lower only once they have moved. For the states that count it found none more than 0.03 eV lower.", "As the Fermi level rises through the gap, the defect's charge goes from +2 to +1, then 0, then −1. (+2/+1) lies 2.64 eV above the valence-band top and 11.58 eV below the conduction-band bottom. (+1/0) lies 8.56 eV above the valence-band top and 5.65 eV below the conduction-band bottom. (0/−1) lies 12.76 eV above the valence-band top and 1.45 eV below the conduction-band bottom.", "Counting from the valence-band top, the study from r²SCAN's energies, in HSE06's gap of 9.5 eV, has (+2/+1) at 0.95 eV; (+1/0) at 5.91 eV; (0/−1) at 9.01 eV. That puts (+2/+1) 8.52 eV, (+1/0) 3.56 eV and (0/−1) 0.46 eV below HSE06's conduction-band bottom.", "At a charge of +2, with two unpaired electrons and 94% of the atoms' spin on one Cr, it has 6 F at 1.78 to 1.81 Å, where Mg had 6 F at 1.99 Å. At a charge of +1, with three unpaired electrons and 93% of the atoms' spin on one Cr, it has 6 F at 1.90 Å, where Mg had 6 F at 1.99 Å. At a charge of 0, with four unpaired electrons and 93% of the atoms' spin on one Cr, it has 6 F at 2.00 to 2.14 Å, where Mg had 6 F at 1.99 Å. At a charge of −1, with five unpaired electrons and 92% of the atoms' spin on one Cr, it has 6 F at 2.20 to 2.32 Å, where Mg had 6 F at 1.99 Å.", "The defect's own relaxation in DD-RSH-CAM gained 0.18 eV at +2, 0.01 eV at +1, 0.01 eV at 0 and 0.10 eV at −1.", "At a charge of 0 the defect can capture a hole from the valence-band top, which frees 8.56 eV. Its luminescence isn't settled, since its levels aren't, so these numbers are only for information. The atoms then move, by 2.5 amu^½ Å in mass-weighted distance, and give 2.72 eV to phonons, so the emission peaks at 5.84 eV. Of that relaxation, 0.72 eV is the correction for the cell's size, mostly for the ions' polarisation beyond it. The motion and its forces are only those within the cell. By the forces that set off that motion, the phonons' mean energy is 56 meV, and so the Huang–Rhys factor is 49. That makes the band 0.92 eV wide at half its height in the cold, and 1.03 eV at 300 K. The two states' parabolas cross 3.1 eV up, which is the classical barrier to capture without light. Any error in DD-RSH-CAM's gap passes into these energies.", "At a charge of +4, +2 and 0 at least one starting structure didn't settle, or moved atoms too far out for this cell, and is left out. Where Cr has a partly filled d or f shell, its levels are less sure, since its starting structures and spins come from semilocal functionals, and a hybrid too can misplace such a shell."]}, "run_times": ["HSE06 single point, with a search for lower states, in our DFT code, 2 runs (78 atoms): 225 to 625 s each on 8 vCPUs (AMD EPYC, Intel Xeon).", "HSE06 relaxation, with a search for lower states, in our DFT code, 5 runs (78 atoms): 119 to 1,170 s each on 8 vCPUs (AMD EPYC).", "HSE06 band edges of the host in our DFT code (6 atoms): 5 s on 16 vCPUs (AMD EPYC).", "HSE06 relaxation of the host's own cell in our DFT code (6 atoms): 10 s on 8 vCPUs (AMD EPYC).", "HSE06 band edges of the host in our DFT code (6 atoms): 11 s on 8 vCPUs (AMD EPYC).", "DD-RSH-CAM single point, with a search for lower states, in our DFT code, 2 runs (78 atoms): 546 to 1,325 s each on 8 vCPUs (AMD EPYC, Intel Xeon).", "DD-RSH-CAM relaxation, with a search for lower states, in our DFT code, 5 runs (78 atoms): 270 to 7,113 s each on 8 vCPUs (AMD EPYC, Intel Xeon).", "DD-RSH-CAM band edges of the host in our DFT code (6 atoms): 10 s on 16 vCPUs (AMD EPYC).", "DD-RSH-CAM relaxation of the host's own cell in our DFT code (6 atoms): 80 s on 8 vCPUs (Intel Xeon).", "DD-RSH-CAM band edges of the host in our DFT code (6 atoms): 14 s on 8 vCPUs (AMD EPYC)."]}